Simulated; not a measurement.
{"formula": "Ta5Cr4Rh", "space_group": "P4/mmm", "property": "magnetic ground state among collinear orders", "method": {"name": "r²SCAN", "program": "dft", "known_error": "On metals of V to Ni other than oxides and halides in our tests, it told rightly whether a magnet has a net moment or is an antiferromagnet in 82 of 96, made strong magnets' net moments 14% too large on average, and gave moments to 13 of 22 that have no magnetic order. Its competing phases and elements may have used any of our builds. Put on one zero, their energies agreed within 0.13 meV per atom in nine of ten, but about one magnetic run in fifty ended in another state."}, "notes": ["The moments are spins alone, and a site's is that within a sphere whose radius is about 0.4 of its atom's shortest bond.", "A label such as Ta1 counts that element's sites, in the structure's order.", "The values with spin–orbit coupling rest on a further run, with no atom moved and the spins started along c. All the others leave it out.", "Moments that are too large can reverse the polarisation's sign, as they do in iron.", "r²SCAN puts the magnetic metals Cr, Fe and Co too low in energy beside many of their compounds, so one that has been made can seem unstable, most of all where that element is among its competing phases.", "In our tests r²SCAN made most magnetic metals' net moments too large, a few by over half. A weak moment can be several times too large, and even a large one may not be real."], "caution": "Some of these results are doubtful; see the notes after them.", "structure": {"cell": {"a": 3.102, "c": 15.564}, "sites": [["Ta", "1a", 0, 0, 0], ["Ta", "2g", 0, 0, 0.1993], ["Ta", "2g", 0, 0, 0.3925], ["Cr", "2h", 0.5, 0.5, 0.0992], ["Cr", "2h", 0.5, 0.5, 0.3001], ["Rh", "1d", 0.5, 0.5, 0.5]], "relaxed_in": "r²SCAN", "starting_structure": "a calculated one from the Alexandria database"}, "values": {"magnetic_order": "ferromagnetic", "kind_of_order_is_decided_in_this_method": false, "net_moment_μB_per_formula_unit": 1.68, "magnetisation_T": 0.13, "site_moments_μB": {"Ta1": -0.26, "Ta2": -0.18, "Ta3": -0.05, "Cr1": 1.08, "Cr2": 0.27, "Rh": -0.04}, "spin_polarisation_at_fermi_level_percent": -45, "with_spin_orbit": {"sizes_of_spin_moments_μB": {"Ta": {"from": 0.05, "to": 0.26}, "Cr": {"from": 0.3, "to": 1.1}}, "net_spin_moment_μB_per_formula_unit": 1.79}, "without_it_on_the_same_k_points": {"sizes_of_spin_moments_μB": {"Ta": {"from": 0.05, "to": 0.26}, "Cr": {"from": 0.28, "to": 1.08}}, "net_spin_moment_μB_per_formula_unit": 1.68}, "list_of_orders": [{"order": "parallel spins", "energy_meV_per_magnetic_atom": 0}, {"order": "spins opposed in none of the Cr1–Cr1 pairs at 3.10 Å, none at 4.38 Å and all at 12.48 Å", "energy_meV_per_magnetic_atom": 2.2}, {"order": "spins opposed in 1/5 of the Cr1–Cr1 pairs at 3.10 Å, half at 4.38 Å and none at 12.48 Å", "energy_meV_per_magnetic_atom": 11.0}, {"order": "spins opposed in 1/5 of the Cr1–Cr1 pairs at 3.10 Å, half at 4.38 Å and all at 12.48 Å", "energy_meV_per_magnetic_atom": 12.1}]}, "ground_state": {"method": "r²SCAN", "program": "dft", "energy_above_hull_meV_per_atom": 87}, "notes_on_the_results": {"notes": ["By their coarse meshes of k-points, the list's energies can be several meV off.", "The polarisation is averaged over about 0.1 eV, and is negative since it favours the minority spin.", "The magnetic order is undecided, since the lowest states are too close to rank with confidence. One of them has opposed spins and no net moment, and the values are for another. The opposed moments on Ta are too small to count in the order's name, and over 0.5 μB they would make it ferrimagnetic.", "This is the lowest state found from 32 collinear starts. The list's distances and energies, per magnetic atom, are from rougher runs with fewer k-points, on the structure relaxed from parallel spins. With the full k-points, and relaxed only where that promised a gain, the best other state lies 0.2 meV per magnetic atom higher. The list leaves out further states, from +13.2 up. The atoms that count as magnetic here are half of the Cr."]}}